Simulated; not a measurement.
{"formula": "BaCuPuSe3", "space_group": "Cmcm", "property": "electric field gradients and quadrupole couplings", "method": {"name": "r²SCAN+rVV10", "program": "dft", "known_error": "In our tests on 74 crystals, none a known magnet or with a U, 83 quadrupole couplings lay typically 10% from the measured ones, but small ones can be far off, and in four salts with nearly degenerate d orbitals Fe's Mössbauer splittings were mostly 1.6 to 3 times too large."}, "notes": ["The gradients are for atoms at rest. Vzz is the tensor's principal value of largest size. A coupling is the size of eQVzz/h, for the isotope's tabulated quadrupole moment Q (Stone, IAEA, INDC(NDS)-0833, 2021). A site's number counts its element's sites in the structure's order.", "Spin–orbit coupling is left out, which can move the gradients at and beside Pu. In our tests it moved some heavy elements' by next to nothing, and Bi's in Bi₂Se₃ by over half.", "The gradients are those of the magnetic state, whose order, uneven filling of the orbitals or slight distortion can give a site a gradient or an asymmetry that the structure's symmetry forbids. Where it makes a site's atoms differ, the largest is given. An NQR line leaves out the hyperfine field of that order, which would split it.", "The remaining notes are on the crystal's structure and ground state.", "A partly filled 5f shell has several states in r²SCAN, and a calculation can end in one that is up to 0.1 eV per atom above the lowest, with another gap and another ranking of the magnetic orders.", "r²SCAN puts the filled 5f levels of plutonium too high and the empty ones too low, so the real gap may be much wider than r²SCAN's.", "r²SCAN+rVV10 can choose the wrong magnetic order, or give one to a crystal that really has none."], "caution": "Some of these results are doubtful; see the notes after them.", "structure": {"cell": {"a": 4.2, "b": 13.925, "c": 10.793}, "sites": [["Ba", "4c", 0, 0.2541, 0.25], ["Cu", "4c", 0, 0.5334, 0.25], ["Pu", "4a", 0, 0, 0], ["Se", "4c", 0, 0.9312, 0.25], ["Se", "8f", 0, 0.3636, 0.5664]], "relaxed_in": "r²SCAN+rVV10", "starting_structure": "a calculated one from the Alexandria database"}, "values": {"sites": {"Ba": {"Vzz_1e21_V_per_m2": 2.31, "asymmetry": 0.34, "isotope": "137Ba", "quadrupole_coupling_size_MHz": 13.2, "highest_NQR_line_MHz": 6.71}, "Cu": {"Vzz_1e21_V_per_m2": -1.29, "asymmetry": 0.55, "Vzz_axis": "along c", "isotope": "63Cu", "quadrupole_coupling_size_MHz": 6.84, "highest_NQR_line_MHz": 3.59}, "Pu": {"Vzz_1e21_V_per_m2": null}, "Se1": {"Vzz_1e21_V_per_m2": -11.9, "asymmetry": 0.88}, "Se2": {"Vzz_1e21_V_per_m2": 9.87, "asymmetry": 0.04}}}, "ground_state": {"method": "r²SCAN+rVV10", "program": "dft", "energy_above_hull_meV_per_atom": 0, "magnetic_order": "antiferromagnetic"}, "notes_on_the_results": {"notes": ["In 10²¹ V/m², Vzz comes out as +4.75 (asymmetry 0.37) at Pu. That isn't given as a value, since the f shell may be partly filled, and this calculation can't be relied on for which of its orbitals are filled.", "By Löwdin's projections, Cu's d orbitals hold 9.78 electrons, and dxy + dx²−y² − (dxz + dyz)/2 − dz² is +0.02, with z along the axis of Vzz. These counts move charge from anions to cations, so they compare only between sites with like neighbours, and to about 0.03 electron. A positive imbalance makes Vzz more positive, but uneven p orbitals, which aren't counted, often outweigh it.", "Where the asymmetry is near 1, Vzz's sign and axis say little.", "The remaining notes are on the crystal's structure and ground state.", "The ground state's moments on plutonium are the spins alone, without the orbital moments that spin–orbit coupling brings. The real moments on plutonium, and their order, may be quite different, or they may vanish.", "The ground state's band edges weren't searched for again with spin–orbit coupling, so its gap with that may be too wide."]}, "run_times": {"this_property": ["r²SCAN+rVV10 single point with electric field gradients (24 atoms, 72 k-points, spin-polarised): 3.8 min on 16 vCPUs (Intel Xeon).", "r²SCAN+rVV10 single point (24 atoms, 72 k-points, spin-polarised): 2.2 min on 16 vCPUs (Intel Xeon).", "Together these used 95 vCPU-minutes."]}}